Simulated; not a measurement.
{"material": "P3₁21 GeO₂(10-10) on monolayer MoS₂", "what": "A dielectric film's permittivity, and the inverse capacitance of its ideal interface, calculated in r²SCAN+rVV10", "check_against_measurements": "The interface capacitance from this method failed its check against measurements, so it is only an ideal, abrupt interface's and shouldn't be taken for a real device's. On six measured capacitors it did worse than guessing, being about 60 m²/F too low for two of amorphous Al₂O₃, for which sapphire stood in, and from 7 too low to 9 too high for the others. The permittivities were far better than guessing, but also missed the bars that were set beforehand: the static one through a few crystals with soft modes, and the electronic one narrowly.", "cell": {"method": "Both lattices are from r²SCAN+rVV10 in VASP, and the channel is strained to fit the film. This is the pair's smallest fit, whose faces needn't be those that would grow. The learned potential PET-MAD, with D3's dispersion, relaxed 64 placings and chose the endings and how the two lie, on a thicker channel that was then cut to one layer. r²SCAN+rVV10 in our DFT code then relaxed the stack to 0.01 eV/Å, within any symmetry that it nearly had, and with the channel's furthest plane of atoms held where that potential left it. The DFT runs have no spin. It wasn't searched for unstable modes, and nothing tests whether the two would react.", "film": {"bulk_lattice_lengths_A": [4.927, 4.927, 5.651], "atoms": 180, "thickness_between_outer_atoms_A": 19.9, "plane_at_the_interface_before_relaxing": "8 O"}, "channel": {"bulk_lattice_lengths_A": [3.175, 3.175, 12.402], "atoms": 39, "thickness_between_outer_atoms_A": 3.1, "plane_at_the_interface_before_relaxing": "13 S", "strain_in_the_plane": "−0.6% and −1.3%"}, "shortest_distance_across": "2.99 Å, from the channel's S to the film's O"}, "warnings": ["The film meets the channel with a bare cut of its crystal, whose atoms lack neighbours. A real, passivated face may lie further off, and each Å of vacuum adds 11.3 m²/F."], "definitions": "The permittivity is along the film's normal. For a film of thickness t, 1/C per area is t/(ε ε₀) plus this one interface's inverse capacitance, and a capacitor's other interface adds its own. t counts from where the film would begin if all its atoms had the density of its middle, and each Å by which that plane is moved into the film adds 11.29/ε m²/F. A negative value only means that the film acts thinner than t. The added oxide thickness is the same quantity in Å of SiO₂. The channel's quantum capacitance is left out, and is a further term in series, which can be far larger. Here t counts from 2.24 Å above the channel's highest atom. Our DFT code's own output counts t from the input's dielectric_boundary, midway between the two sides, so it prints another value.", "with_relaxed_ions": {"method": "r²SCAN+rVV10, on 3×3 k-points with 0.026 eV of Fermi–Dirac smearing. A charged sheet over the film draws in 3×10¹² holes per cm², and the values come from a straight line through the potential's change in the film. The ions relax in its field, at 0 K, with the film free along its normal and in shear but clamped in its plane. Constant forces cancel those that the first relaxation left. Electrons were tried first, with frozen ions, and gave no value.", "program": "Our DFT code (PAW, 500 eV)", "known_error": "The permittivity was a median of 4% from measurements at room temperature, on 39 crystals, but four of the five measured above 30 came out 18 to 110% too high. The inverse capacitance failed its check, and in trials on about 40 stacks a thicker film, a tighter relaxation or an electrode's finer k-mesh moved it by up to 0.8 m²/F, but for one that then fell into another structure.", "errors_from_the_lines_bend_and_any_leak_alone": {"permittivity": 0.06, "inverse_capacitance_m2_per_F": 0.2}, "static_permittivity": 6.47, "inverse_interface_capacitance_m2_per_F": 7.8, "added_oxide_thickness_A": 2.7}, "with_frozen_ions": {"method": "r²SCAN+rVV10, on 3×3 k-points with 0.026 eV of Fermi–Dirac smearing. A charged sheet over the film draws in 3×10¹² holes per cm², and the values come from a straight line through the potential's change in the film. The ions are frozen. Electrons were tried first, with frozen ions, and gave no value.", "program": "Our DFT code (PAW, 500 eV)", "known_error": "The permittivity was 5% too high on average, against 36 measured crystals. This inverse capacitance wasn't compared with measurements. A k-mesh twice as fine moved it by up to 0.3 m²/F on ten electrodes. VASP repeated it within 0.5 on five of the six stacks that had a value in both codes.", "errors_from_the_lines_bend_and_any_leak_alone": {"permittivity": 0.01, "inverse_capacitance_m2_per_F": 0.2}, "electronic_permittivity": 2.99, "inverse_interface_capacitance_m2_per_F": 8.9, "added_oxide_thickness_A": 3.1}, "bulk_crystal": {"method": "The dielectric response of the film's bulk crystal in r²SCAN+rVV10, along the film's normal, at 0 K and in a fixed cell", "program": "our DFT code", "known_error": "Against measurements, the electronic value was 5% too high on average (41 crystals). The static one was a median of 5% off (43), but up to 60% too high where a mode is soft, and over three times too high in rutile.", "pressure_at_this_lattice_GPa": -0.1, "static_permittivity": 6.02, "electronic_permittivity": 2.99}, "structure": {"about": "As relaxed above. The first 180 atoms are the film's.", "cell_in_the_plane_A": [[0.0, 11.301], [-9.855, -5.651]], "symbols": "O Ge O O O Ge Ge O O O Ge O O O Ge Ge O O O Ge O O O Ge Ge O O O Ge O O O Ge Ge O O O Ge O O O Ge Ge O O O Ge O O O Ge Ge O O O Ge O O O Ge Ge O O O Ge O O O Ge Ge O O O Ge O O O Ge Ge O O O Ge O O O Ge Ge O O O Ge O O O Ge Ge O O O Ge O O O Ge Ge O O O Ge O O O Ge Ge O O O Ge O O O Ge Ge O O O Ge O O O Ge Ge O O O Ge O O O Ge Ge O O O Ge O O O Ge Ge O O O Ge O O O Ge Ge O O O Ge O O O Ge Ge O O O Ge O O O Ge Ge O O S Mo S S Mo S S Mo S S Mo S S Mo S S Mo S S Mo S S Mo S S Mo S S Mo S S Mo S S Mo S S Mo S", "positions_A": "-1.68 0.45 31.66; -5.93 1.80 30.78; -1.16 3.28 31.68; -4.28 1.36 30.41; -3.43 4.32 30.28; -1.78 4.60 30.74; -4.24 -0.08 29.38; -0.94 4.97 29.22; -1.71 2.20 29.23; -3.57 0.43 27.86; -2.50 1.83 27.74; -3.38 3.29 27.39; -1.37 1.39 26.49; -0.69 4.29 26.05; -3.97 3.80 25.83; -1.51 0.03 25.39; -3.15 5.15 25.10; -3.79 2.38 24.82; -0.90 0.55 23.84; -4.80 1.92 23.48; -0.83 3.33 23.12; -3.76 1.42 22.18; -3.13 4.29 21.80; -1.48 3.78 21.57; -3.94 0.04 21.12; -0.69 5.17 20.85; -1.25 2.35 20.59; -3.34 0.57 19.57; -2.24 1.89 19.22; -3.10 3.40 18.93; -1.15 1.29 17.99; -0.56 4.21 17.18; -3.79 3.89 17.40; -1.38 -0.04 16.87; -3.01 5.24 16.62; -3.64 2.39 16.53; -0.85 0.45 15.30; -4.54 2.02 15.09; -0.40 3.00 14.00; -3.35 1.38 14.02; -2.53 4.66 12.65; -1.26 3.50 12.52; -3.54 1.38 12.27; -9.73 -1.32 11.78; -1.94 2.02 11.80; -1.68 6.10 31.66; -5.93 7.45 30.78; -1.16 8.93 31.68; -4.28 7.01 30.41; -3.43 -1.33 30.28; -1.78 10.26 30.74; -4.24 5.57 29.38; -0.94 10.62 29.22; -1.71 7.86 29.23; -3.57 6.08 27.86; -2.50 7.48 27.74; -3.39 8.93 27.38; -1.37 7.04 26.48; -0.69 9.94 26.05; -3.97 -1.86 25.82; -1.51 5.68 25.39; -3.15 -0.49 25.10; -3.79 8.04 24.79; -0.91 6.20 23.84; -4.81 7.56 23.46; -0.84 8.98 23.12; -3.77 7.07 22.15; -3.13 -1.35 21.81; -1.48 9.43 21.57; -3.93 5.68 21.10; -0.68 10.81 20.85; -1.26 8.00 20.58; -3.32 6.19 19.55; -2.25 7.53 19.22; -3.16 9.02 18.96; -1.15 6.99 17.97; -0.53 9.78 17.29; -3.88 -1.82 17.43; -1.34 5.73 16.78; -3.05 -0.47 16.70; -3.74 7.99 16.56; -0.70 6.34 15.27; -4.49 7.60 15.03; -9.57 3.13 13.98; -3.20 6.79 14.25; -2.35 9.67 13.44; -1.10 8.75 12.68; -3.17 6.42 12.53; -0.04 9.92 11.82; -1.41 7.12 12.21; -6.62 6.10 31.66; -1.00 1.80 30.78; -6.10 -2.38 31.68; -9.20 -4.29 30.40; -8.36 -1.33 30.27; -6.71 -1.05 30.74; -9.17 5.57 29.37; -5.87 -0.69 29.22; -6.63 -3.45 29.23; -8.49 6.08 27.86; -7.42 -3.82 27.74; -8.31 -2.36 27.38; -6.29 7.04 26.48; -5.63 -1.36 26.04; -8.90 -1.86 25.82; -6.44 5.68 25.38; -8.08 -0.50 25.09; -8.71 -3.28 24.81; -5.83 6.20 23.84; -9.73 -3.74 23.47; -5.79 -2.34 23.08; -8.69 -4.25 22.17; -8.08 -1.37 21.75; -6.42 -1.84 21.54; -8.89 5.68 21.10; -5.59 -0.46 20.87; -6.26 -3.22 20.47; -8.28 6.18 19.55; -7.28 -3.75 19.17; -8.26 -2.39 18.64; -6.21 7.05 17.91; -5.55 -1.34 17.49; -8.76 -1.96 17.03; -6.30 5.73 16.77; -7.92 -0.53 16.42; -8.53 -3.35 15.97; -5.80 6.45 15.26; -9.53 -4.07 14.71; -4.95 -2.19 14.23; -8.58 6.20 13.61; -6.81 -1.44 12.21; -4.01 -1.81 12.77; -8.63 4.57 13.00; -4.11 -0.26 11.88; -3.89 8.02 11.82; -6.62 0.45 31.66; -1.00 7.45 30.78; -6.10 3.27 31.68; -9.20 1.36 30.40; -8.36 4.32 30.28; -6.71 4.60 30.74; -9.17 -0.08 29.37; -5.87 4.96 29.22; -6.63 2.20 29.23; -8.50 0.43 27.86; -7.43 1.83 27.74; -8.31 3.29 27.38; -6.30 1.39 26.48; -5.62 4.29 26.05; -8.90 3.79 25.82; -6.45 0.03 25.38; -8.07 5.15 25.09; -8.71 2.37 24.81; -5.83 0.55 23.84; -9.73 1.91 23.48; -5.77 3.33 23.12; -8.70 1.40 22.17; -8.07 4.28 21.77; -6.40 3.81 21.57; -8.90 0.03 21.11; -5.59 5.19 20.87; -6.21 2.40 20.56; -8.26 0.53 19.57; -7.22 1.89 19.24; -8.17 3.29 18.77; -6.15 1.37 17.97; -5.46 4.37 17.49; -8.70 3.70 17.17; -6.32 0.08 16.81; -7.91 5.09 16.46; -8.32 2.27 16.19; -5.74 0.77 15.32; -9.14 1.56 14.82; -5.18 3.55 14.49; -8.33 0.67 13.56; -7.10 3.97 12.54; -5.31 4.01 12.78; -8.27 -0.80 12.58; -4.82 5.60 12.26; -4.79 2.57 11.88; -8.21 -3.07 6.01; -0.12 2.14 7.57; -8.21 -3.08 9.14; -0.62 0.40 6.00; -2.39 -0.03 7.57; -0.63 0.40 9.14; -7.46 5.18 6.01; -9.22 4.75 7.57; -7.46 5.18 9.14; -2.91 9.53 6.01; -4.67 -2.21 7.57; -2.90 9.53 9.13; -9.73 3.01 6.01; -1.64 8.22 7.57; -9.73 3.00 9.12; -6.70 2.14 6.01; -8.46 1.71 7.56; -6.70 2.14 9.14; -5.19 7.36 6.00; -6.95 6.92 7.57; -5.19 7.35 9.13; -2.15 6.49 6.00; -3.92 6.06 7.56; -2.16 6.48 9.13; -8.96 -0.03 6.00; -0.88 5.19 7.57; -8.96 -0.02 9.13; -5.94 -0.90 6.01; -7.70 -1.34 7.58; -5.94 -0.91 9.14; -4.43 4.31 6.00; -6.19 3.88 7.58; -4.42 4.32 9.13; -1.38 3.45 6.01; -3.16 3.02 7.57; -1.39 3.46 9.12; -3.67 1.27 6.01; -5.43 0.84 7.58; -3.66 1.27 9.13"}, "notes_on_the_results": {"warnings": ["At the interface, 2 O of the film's atoms lost at least half of their bonds within it."]}, "run_times": ["structure search with the learned potential PET-MAD and D3 (258 atoms): 1,494 s on 16 vCPUs (AMD EPYC).", "r²SCAN+rVV10 relaxation of the stack in our DFT code (219 atoms): 816 s on 32 vCPUs (AMD EPYC).", "r²SCAN+rVV10 gating of the stack in our DFT code, with no result: 702 s on 32 vCPUs (AMD EPYC).", "r²SCAN+rVV10 gating of the stack with frozen ions in our DFT code (219 atoms): 855 s on 32 vCPUs (AMD EPYC).", "r²SCAN+rVV10 gating of the stack with relaxed ions in our DFT code (219 atoms): 3,208 s on 60 vCPUs (Intel Xeon).", "r²SCAN+rVV10 dielectric response of the bulk crystal in our DFT code (9 atoms): 50 s on 16 vCPUs (AMD EPYC)."]}